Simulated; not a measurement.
{"film": "amorphous In–Ga–Zn oxide (In:Ga:Zn = 1:3:2)", "defect": "one added O", "series": "Added O atoms in amorphous In–Ga–Zn oxide (In:Ga:Zn = 1:3:2), from site to site", "method": "Plane-wave PAW DFT in our DFT code, at the one k-point (¼, ¼, ¼) and at the film's own fixed lattice. r²SCAN found the structures, with the middle of a smooth cutoff at 330 eV in the searches and then at 540 eV. HSE06, DD-PBE0 and HISS are single points at those structures, at 510 eV. DD-PBE0 has 1/ε∞ = 0.294 of exact exchange, by the film's calculated ε∞, and HISS is a double range-separated hybrid. An even number of electrons was relaxed without spin, and then tested for a lower magnetic state in r²SCAN, but in the hybrids only at a peroxide's saddles with a narrow gap. \"HSE06, relaxed\" is no single point, but has each structure converged again in HSE06. At each charge DFT relaxed starting structures about the site. Where a first round of those gave a form of the wanted sort, with an even number of electrons, a learned potential proposed more. The lowest form of that sort was taken, which needn't be the lowest in the cell. Where hops were searched, it then settled, step by step, into any lower minimum that it reaches with its charge kept, either over less than 0.2 eV or, if that minimum is no hop away, by a way no higher than its lowest hop. The film wasn't annealed about it. At −2 the added O is an oxide ion like the rest, and is taken to be the one that is left over when all O are matched to the perfect film's sites by the least movement. At 0 two O are bonded, as a peroxide. The first starts lay within about 3.5 Å of the chosen O, and were followed wherever they relaxed to. The charge −1, which has one hole within 4.2 Å of the added O, was searched from their forms. A single hole counts as trapped if two atoms have at least 0.45 of its spin in r²SCAN, by Hirshfeld's moments. r²SCAN tends to spread a hole, and to distort the film too little about it. It may find none where a hybrid would, and the hybrids' single points may bind one too weakly. That, or a missed form, would make the correlation energy U too low. So a hole was also relaxed in HSE06 directly, with the metals pushed back from one O near the defect, and the spin set there. It began from r²SCAN's lowest minimum, or from the form with no hole, and r²SCAN's starts may include its result. In \"HSE06, relaxed\", levels and comparisons between sites take the lower of the two forms, unless that hole went over 4.2 Å away. Where it's over 0.1 eV the lower, those comparisons leave out the other methods' values that involve this charge, as a film's means always do. They leave out those values in every method where HSE06's hole didn't stay at the defect, and r²SCAN's lies over 0.2 eV above one that spread or went elsewhere. A formation energy has the Fermi level at the same method's conduction edge, counts O from ½O₂ at rest, and has Kumagai and Oba's correction for a charge's images. A level (q/q′) is the Fermi level at which those charges' lowest forms tie. Unless they say otherwise, levels are counted from the same method's conduction edge in the perfect cell, with its atoms at rest, so a positive one is in the band. The valence edge is that cell's highest filled level, and a level under it means that the holes would rather be in the band. Two charges' forms may lie at different places, and what is calculated from both then includes the energy of that move. The edges are from a 2×2×2 mesh through Γ. Electrons that spread over more than a quarter of the atoms are the band's, and give no value. Atoms' charges and spins, lengths and harmonic wavenumbers are r²SCAN's, the last with all but the defect's own atoms held. A free energy adds the ideal gases, those atoms' modes and an O₂'s spin states, less the chosen O's three modes for each O of the film that those atoms include or replace, and no other change in the film's vibrations or edges. To see whether the glass itself had relaxed, each of r²SCAN's forms was undone and relaxed, which can miss a gain. A form one hop away wasn't, and may include one. It's the end of a hop that was recorded, and others may end lower. In, Ga and Zn count as bonded to O, F or N within 2.65, 2.35 and 2.5 Å, and to Cl within 0.35 more. Two anions are bonded within 2.1 Å, or 2.3 with Cl. A metal's count of O leaves out an added O₂. Its bond to O is broken or made if it passes that length by 0.15 Å on both sides. Coordinates are in Å from the middle of the defect's anions, or from the O that has most of a lone hole, as are a form's distances to the chosen site and to other forms. The film's change leaves out any atom that is added or taken out, with its bonds.", "film's_making": "The film is modelled by 8 cubic, periodic and stoichiometric cells of 168 atoms, with no surface and no hydrogen of their own. A learned potential cooled each from a melt, at 10 K/ps from 1,900 to 700 K, at no pressure. r²SCAN relaxed the cells to zero pressure, though a cube keeps a shear stress of about 1 GPa, and aged them: it put a vacancy (neutral, and +2) or a proton at each O, or a hydride beside each metal atom, relaxed, undid that and relaxed again, and kept any form that was over 0.04 eV lower with no O–O or metal–metal bond. A wider search can still find lower ones. A sputtered or ALD film isn't made so, and its structure may differ.", "known_errors": "At 30 sites of ten such defects in three compositions, r²SCAN's search was repeated with up to twice the starts and other random shakes. Of their 55 forms, 51 kept their energy within 0.05 eV. The other four differed by 0.3 to 0.5 eV (20 to 35% of r²SCAN's mean gap), two each way, so a search can miss a lower form. In cells four times as large, relaxed again in r²SCAN at the lower cutoff and with no new search, 55 formation energies moved by 0.13 eV, and 39 levels by 0.12 (root mean squares; both about 9% of that gap). Those of charged added O, of two holes and of two trapped electrons moved by up to 0.5. At the same structures, 16 r²SCAN levels differed in VASP by 0.04 eV, and 47 formation energies by 0.08 (root mean squares; 3 and 6% of that gap). From each method's conduction edge, 27 two-electron levels of added O, and of N, F or Cl in an O's place, lay on average 0.60 eV higher in r²SCAN than in the RPA with G₀W₀'s edge, and 0.42 higher in HSE06 (20 and 14% of G₀W₀'s gap). DD-PBE0's and HISS's differed from the RPA's by 2 and 4% of it (root mean squares).", "lab_check": "No energy or level of this defect in an amorphous film was compared with a measurement, so those and their trends with composition are unchecked. We found no sound measured energy of a peroxide of In, Ga or Zn. In crystals, the enthalpies of making Li₂O₂, SrO₂ and BaO₂ from their metals' oxides and O₂ were compared with measured ones, at 298 K and with r²SCAN's harmonic modes. HSE06's were too high by 0.29 eV for each added O (a root mean square; 49% of their size), which misses our bar of 0.2 eV, DD-PBE0's by 49%, HISS's by 41% and r²SCAN's by 27%. HSE06's changes between metals were off by 17% of the measured changes, within our bar of 50%. HSE06's gap of amorphous InGaZnO₄ is 21% under measured ones, and DD-PBE0's and HISS's are 8 to 9% over.", "cell": {"atoms": "In12 Ga36 Zn24 O96", "side_Å": 12.93, "film's_density_g/cm³": 5.48}, "site": "cell 7, site 104, an O that was chosen at random, apart from its cell's others", "cell's_gap_eV": {"r²SCAN": 1.64, "HSE06": 2.83, "DD-PBE0": 3.98, "HISS": 3.75, "HSE06, relaxed": 2.88}, "calculated_static_permittivity_in_the_correction": 11.3, "charges": [{"charge": "0", "starting_structures": "42", "it_is": "a peroxide ion", "bonds": ["O–O at 1.504 Å"], "its_anions": [{"atom": "O", "its_metals_(and_how_many_O_each_has)": "Ga at 1.88 Å (4 O), Zn at 2.08 Å (4 O)", "Bader_charge_e": -0.73}, {"atom": "O", "its_metals_(and_how_many_O_each_has)": "Ga at 1.84 Å (4 O)", "Bader_charge_e": -0.68}], "from_the_chosen_site_Å": 2.92, "film's_change": {"furthest_move": "O by 0.67 Å", "move_over_0.5_Å": "1 O", "bonds_broken": "1 Ga–O"}, "atoms_within_3.5_Å_xyz": "O -0.54 0.31 -0.42; O 0.54 -0.31 0.42; Ga 0.50 1.86 -0.67; Ga -0.18 -0.60 2.09; Zn -0.36 -1.10 -1.94; O 1.50 -0.69 -2.43; O -2.00 -0.99 1.99; O -1.09 -2.67 -1.13; O -0.07 3.04 0.62; Zn -3.02 0.20 0.74; O 2.26 2.17 -0.40; O -0.46 0.95 3.12; O -0.18 2.57 -2.27; O 0.72 -2.04 2.70; O -1.38 0.04 -3.21", "its_own_atoms'_wavenumbers_cm⁻¹": [879, 540, 519, 336, 176, 159], "formation_energy_eV": {"r²SCAN": 1.07, "HSE06": 1.27, "DD-PBE0": 1.29, "HISS": 1.31, "HSE06, relaxed": 1.25}, "to_add_for_a_free_energy_eV": {"against": "0.2 bar of O₂"}}, {"charge": "−1", "starting_structures": "8, of which 6 spread the hole over many atoms", "its_anions": [{"atom": "O", "its_metals_(and_how_many_O_each_has)": "Ga at 2.05 Å (5 O), In at 2.42 Å (5 O), In at 2.44 Å (7 O)", "Bader_charge_e": -0.89, "spin": 0.71}], "atoms_with_at_least_0.1_of_the_hole's_spin": [{"atom": "O", "its_metals_(and_how_many_O_each_has)": "Ga at 2.05 Å (5 O), In at 2.42 Å (5 O), In at 2.44 Å (7 O)", "Bader_charge_e": -0.89, "spin": 0.71, "is_the_defect's_own_atom": true}, {"atom": "O", "its_metals_(and_how_many_O_each_has)": "Ga at 1.86 Å (5 O), Ga at 1.89 Å (5 O), In at 2.22 Å (7 O)", "Bader_charge_e": -1.22, "spin": 0.19, "from_the_first_Å": 2.37, "is_the_defect's_own_atom": false}], "from_the_chosen_site_Å": 4.58, "film's_change": {"furthest_move": "In by 0.41 Å", "bonds_broken": "1 Ga–O", "bonds_made": "1 In–O"}, "atoms_within_3.5_Å_xyz": "O 0.00 0.00 0.00; Ga 0.03 -1.91 -0.74; O 1.83 -1.40 -0.55; In -0.78 1.25 1.92; In 1.43 0.29 -1.95; O -2.57 -0.16 -0.85; O -0.04 -1.24 -2.49; Ga -2.07 1.62 -0.92; O -1.22 -2.52 0.53; O -0.61 1.91 -2.04; Zn -2.69 -1.14 0.86; O -1.66 2.50 0.59; O 1.22 1.73 2.24; O -1.83 -0.45 2.46; O 1.33 -1.48 2.41; O 2.17 2.01 -1.07; Zn -0.51 -2.03 2.37; Ga 2.60 1.84 0.71; Ga 2.68 -1.69 1.08; O 3.14 0.23 1.53", "formation_energy_eV": {"r²SCAN": 0.0, "HSE06": 0.2, "DD-PBE0": -0.29, "HISS": -0.23, "HSE06, relaxed": 0.15}, "of_which_the_images'_correction_in_r²SCAN_eV": 0.1, "the_hole_as_it_relaxed_in_HSE06_directly,_with_that_method's_lengths_and_spins": {"its_anions": [{"atom": "O", "its_metals_(and_how_many_O_each_has)": "Ga at 2.06 Å (5 O), In at 2.36 Å (5 O)", "spin": 0.83}], "atoms_with_at_least_0.1_of_the_hole's_spin": [{"atom": "O", "its_metals_(and_how_many_O_each_has)": "Ga at 2.06 Å (5 O), In at 2.36 Å (5 O)", "spin": 0.83, "is_the_defect's_own_atom": true}], "from_the_chosen_site_Å": 4.47, "from_the_other_charges'_forms_Å": {"0": 5.9, "−2": 0.4}, "film's_change": {"furthest_move": "O by 0.33 Å"}, "formation_energy_eV": {"HSE06, relaxed": 0.15}}}, {"charge": "−2", "starting_structures": "39", "it_is": "an oxide ion", "its_anions": [{"atom": "O", "its_metals_(and_how_many_O_each_has)": "Ga at 1.86 Å (4 O), Ga at 2.02 Å (5 O), In at 2.16 Å (5 O)", "Bader_charge_e": -1.34}], "from_the_chosen_site_Å": 4.08, "film's_change": {"furthest_move": "Ga by 0.83 Å", "move_over_0.5_Å": "1 Ga", "bonds_broken": "1 Ga–O"}, "atoms_within_3.5_Å_xyz": "O 0.00 0.00 0.00; Ga 0.40 -1.70 -0.65; Ga -1.43 1.13 -0.88; In -0.37 1.04 1.86; O -2.42 -0.49 -0.95; O -1.30 2.30 0.55; Zn -2.26 -1.37 0.81; O -0.28 1.71 -2.22; O -0.72 -2.71 0.45; O 2.27 -1.61 -0.63; O 0.43 -1.38 -2.50; O -1.40 -0.72 2.45; In 2.22 -0.09 -2.17; O 1.66 1.46 2.19; O 2.38 1.69 -1.13; Zn -0.08 -2.26 2.32; O 1.78 -1.74 2.29; Ga 3.00 1.55 0.60", "its_own_atoms'_wavenumbers_cm⁻¹": [631, 410, 305], "formation_energy_eV": {"r²SCAN": -1.16, "HSE06": -1.34, "DD-PBE0": -2.3, "HISS": -2.15, "HSE06, relaxed": -1.4}, "of_which_the_images'_correction_in_r²SCAN_eV": 0.46, "to_add_for_a_free_energy_eV": {"against": "0.2 bar of O₂", "100 °C": 0.39, "250 °C": 0.54}}], "between_the_charges'_forms_in_r²SCAN_Å": {"0 and −1": 6.1, "0 and −2": 5.5, "−1 and −2": 0.6}, "levels_from_the_conduction_edge_eV": {"(0/−2)": {"r²SCAN": -1.12, "HSE06": -1.31, "DD-PBE0": -1.79, "HISS": -1.73, "HSE06, relaxed": -1.33}, "(0/−1)": {"r²SCAN": -1.07, "HSE06": -1.08, "DD-PBE0": -1.58, "HISS": -1.54, "HSE06, relaxed": -1.11}, "(−1/−2)": {"r²SCAN": -1.16, "HSE06": -1.54, "DD-PBE0": -2.01, "HISS": -1.92, "HSE06, relaxed": -1.55}}, "those_levels_over_the_valence_edge_eV": {"(0/−2)": {"r²SCAN": 0.52, "HSE06": 1.53, "DD-PBE0": 2.18, "HISS": 2.02, "HSE06, relaxed": 1.55}, "(0/−1)": {"r²SCAN": 0.57, "HSE06": 1.76, "DD-PBE0": 2.39, "HISS": 2.21, "HSE06, relaxed": 1.77}, "(−1/−2)": {"r²SCAN": 0.48, "HSE06": 1.29, "DD-PBE0": 1.97, "HISS": 1.83, "HSE06, relaxed": 1.33}}, "correlation_energy_U,_the_second_electron's_level_less_the_first's_eV": {"r²SCAN": -0.09, "HSE06": -0.47, "DD-PBE0": -0.43, "HISS": -0.38, "HSE06, relaxed": -0.44}, "stablest_of_these_charges_at_the_conduction_edge,_before_any_hop": {"r²SCAN": "−2", "HSE06": "−2", "DD-PBE0": "−2", "HISS": "−2", "HSE06, relaxed": "−2"}, "those_methods_agree_on_it": true, "note_on_the_runs": "A run of rough relaxations has up to four, with the time of all and the steps of the longest.", "run_times": ["rough r²SCAN relaxations of a search, in our DFT code, 33 runs (168 to 169 atoms): 98 to 1,140 s each on 4 vCPUs (AMD EPYC, Intel Xeon).", "relaxations with a learned potential, and not DFT, 2 runs (169 atoms): 6 to 8 s each on one shared H100.", "r²SCAN relaxation and single point, in our DFT code, 3 runs (169 atoms): 370 to 728 s each on 8 vCPUs (Intel Xeon).", "single points in HSE06, DD-PBE0, HISS, with the search for lower states, in our DFT code, 3 runs (169 atoms): 42 to 124 s each on one H100.", "HSE06 relaxation and single point, in our DFT code, 4 runs (169 atoms): 24 to 63 s each on one H100.", "r²SCAN force constants by finite differences, in our DFT code, 3 runs (168 to 169 atoms): 239 to 916 s each on 8 vCPUs (AMD EPYC, Intel Xeon).", "the molecule O₂ in each method, in our DFT code (2 atoms): 68 s on one H200.", "rough r²SCAN relaxations of a search, in our DFT code (168 atoms): 10 s on one H200.", "r²SCAN relaxation and single point, in our DFT code (168 atoms): 14 s on one H200.", "single points in HSE06, DD-PBE0, HISS, with the search for lower states, in our DFT code (168 atoms): 38 s on one H200.", "HSE06 relaxation and single point, in our DFT code (168 atoms): 30 s on one H200.", "single points in r²SCAN, HSE06, DD-PBE0, HISS, with the search for lower states, in our DFT code (168 atoms): 137 s on one H200.", "single points in HSE06, with the search for lower states, in our DFT code (168 atoms): 41 s on one H200."]}